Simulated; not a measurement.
{"series": "elimination from an adsorbed fragment, as the reaction changes (crystal: GaN; face: (10-10); cover of the other sites: none; site: two bonded surface atoms)", "what_changes": "the reaction", "about": "These values are gathered from the members' own records, and the series may have further members that aren't given here. A pair of members is compared in the methods that have both. The methods disagree on it if two put it in opposite orders, each by more than any stated margin, and it's otherwise too close to tell if one is within that margin. Signs are counted likewise. A percentage is null where the mean size is within the margin. Agreement between methods doesn't show that they're right.", "quantities": [{"quantity": "the barrier from the lowest earlier minimum on the surface to the saddle, in eV", "methods_and_checks": ["Plane-wave PAW DFT on slabs in the DFT code, with no zero-point terms. A learned potential proposed the structures, r²SCAN+rVV10 converged them, and any other method is a single point on those. This sort of step hasn't been checked against measurements. Where 17 of our saddles' energies from the gas were set against experiments, mostly for small molecules on silicon and metals, r²SCAN+rVV10 was off by 0.38 eV on average (70% of their mean size), and too low in 16. On the same structures the error was 0.30 eV (55%) in rev-vdW-DF2, 0.28 eV (51%) in RPBE. RPBE has no dispersion term, so can put a state that dispersion binds, as it does a large adsorbed molecule, far too high. The methods' agreement is therefore also counted without it."], "members": [{"member": "CH₃* + H* → CH₂* + H₂(g), at two bonded surface atoms (Ga–CH₃ and N–H)", "note": "Its own record lists a doubt.", "r²SCAN+rVV10": 4.55, "HSE06-D3(BJ)": 4.84, "rev-vdW-DF2": 4.24, "RPBE": 4.38, "ωB97M-V": 5.0}, {"member": "NH₂* + H* → NH* + H₂(g), at two bonded surface atoms (Ga–NH₂ and N–H)", "note": "No path was found."}, {"member": "OH* + H* → O* + H₂(g), at two bonded surface atoms (Ga–OH and N–H)", "r²SCAN+rVV10": 4.76, "HSE06-D3(BJ)": 4.9, "rev-vdW-DF2": 4.47, "RPBE": 4.64}], "agreement": {"margin": 0.03, "all methods but RPBE": {"on_each_member's_sign": {"agree": 2, "disagree": 0}, "on_each_pair's_order": {"agree": 1, "disagree": 0}}, "all methods": {"on_each_member's_sign": {"agree": 2, "disagree": 0}, "on_each_pair's_order": {"agree": 1, "disagree": 0}}, "HSE06-D3(BJ) against r²SCAN+rVV10": {"on_each_member's_sign": {"agree": 2, "disagree": 0}, "on_each_pair's_order": {"agree": 1, "disagree": 0}, "mean_difference": 0.215, "mean_absolute_difference_as_percent_of_the_mean_size": 4.6, "mean_absolute_difference_in_changes_between_members_as_percent_of_their_mean_size": 71.4}, "rev-vdW-DF2 against r²SCAN+rVV10": {"on_each_member's_sign": {"agree": 2, "disagree": 0}, "on_each_pair's_order": {"agree": 1, "disagree": 0}, "mean_difference": -0.3, "mean_absolute_difference_as_percent_of_the_mean_size": 6.4, "mean_absolute_difference_in_changes_between_members_as_percent_of_their_mean_size": 9.5}, "RPBE against r²SCAN+rVV10": {"on_each_member's_sign": {"agree": 2, "disagree": 0}, "on_each_pair's_order": {"agree": 1, "disagree": 0}, "mean_difference": -0.145, "mean_absolute_difference_as_percent_of_the_mean_size": 3.1, "mean_absolute_difference_in_changes_between_members_as_percent_of_their_mean_size": 23.8}}}, {"quantity": "the largest rise on the whole way from the reactants to the products, any desorption included, in eV", "methods_and_checks": ["Plane-wave PAW DFT on slabs in the DFT code, with no zero-point terms. A learned potential proposed the structures, r²SCAN+rVV10 converged them, and any other method is a single point on those. This sort of step hasn't been checked against measurements. Where 17 of our saddles' energies from the gas were set against experiments, mostly for small molecules on silicon and metals, r²SCAN+rVV10 was off by 0.38 eV on average (70% of their mean size), and too low in 16. On the same structures the error was 0.30 eV (55%) in rev-vdW-DF2, 0.28 eV (51%) in RPBE. RPBE has no dispersion term, so can put a state that dispersion binds, as it does a large adsorbed molecule, far too high. The methods' agreement is therefore also counted without it."], "members": [{"member": "CH₃* + H* → CH₂* + H₂(g), at two bonded surface atoms (Ga–CH₃ and N–H)", "note": "Its own record lists a doubt.", "r²SCAN+rVV10": 4.55, "HSE06-D3(BJ)": 4.84, "rev-vdW-DF2": 4.24, "RPBE": 4.38, "ωB97M-V": 5.0}, {"member": "NH₂* + H* → NH* + H₂(g), at two bonded surface atoms (Ga–NH₂ and N–H)", "note": "No path was found."}, {"member": "OH* + H* → O* + H₂(g), at two bonded surface atoms (Ga–OH and N–H)", "r²SCAN+rVV10": 4.76, "HSE06-D3(BJ)": 4.9, "rev-vdW-DF2": 4.47, "RPBE": 4.64}], "agreement": {"margin": 0.03, "all methods but RPBE": {"on_each_member's_sign": {"agree": 2, "disagree": 0}, "on_each_pair's_order": {"agree": 1, "disagree": 0}}, "all methods": {"on_each_member's_sign": {"agree": 2, "disagree": 0}, "on_each_pair's_order": {"agree": 1, "disagree": 0}}, "HSE06-D3(BJ) against r²SCAN+rVV10": {"on_each_member's_sign": {"agree": 2, "disagree": 0}, "on_each_pair's_order": {"agree": 1, "disagree": 0}, "mean_difference": 0.215, "mean_absolute_difference_as_percent_of_the_mean_size": 4.6, "mean_absolute_difference_in_changes_between_members_as_percent_of_their_mean_size": 71.4}, "rev-vdW-DF2 against r²SCAN+rVV10": {"on_each_member's_sign": {"agree": 2, "disagree": 0}, "on_each_pair's_order": {"agree": 1, "disagree": 0}, "mean_difference": -0.3, "mean_absolute_difference_as_percent_of_the_mean_size": 6.4, "mean_absolute_difference_in_changes_between_members_as_percent_of_their_mean_size": 9.5}, "RPBE against r²SCAN+rVV10": {"on_each_member's_sign": {"agree": 2, "disagree": 0}, "on_each_pair's_order": {"agree": 1, "disagree": 0}, "mean_difference": -0.145, "mean_absolute_difference_as_percent_of_the_mean_size": 3.1, "mean_absolute_difference_in_changes_between_members_as_percent_of_their_mean_size": 23.8}}}, {"quantity": "the reaction energy, in eV", "methods_and_checks": ["Plane-wave PAW DFT on slabs in the DFT code, with no zero-point terms. A learned potential proposed the structures, r²SCAN+rVV10 converged them, and any other method is a single point on those. This sort of step hasn't been checked against measurements. Where 17 of our saddles' energies from the gas were set against experiments, mostly for small molecules on silicon and metals, r²SCAN+rVV10 was off by 0.38 eV on average (70% of their mean size), and too low in 16. On the same structures the error was 0.30 eV (55%) in rev-vdW-DF2, 0.28 eV (51%) in RPBE. RPBE has no dispersion term, so can put a state that dispersion binds, as it does a large adsorbed molecule, far too high. The methods' agreement is therefore also counted without it."], "members": [{"member": "CH₃* + H* → CH₂* + H₂(g), at two bonded surface atoms (Ga–CH₃ and N–H)", "note": "Its own record lists a doubt.", "r²SCAN+rVV10": 2.67, "HSE06-D3(BJ)": 2.75, "rev-vdW-DF2": 2.42, "RPBE": 2.43, "ωB97M-V": 2.76}, {"member": "NH₂* + H* → NH* + H₂(g), at two bonded surface atoms (Ga–NH₂ and N–H)", "r²SCAN+rVV10": 3.89, "HSE06-D3(BJ)": 3.98, "rev-vdW-DF2": 3.61, "RPBE": 3.55, "ωB97M-V": 3.99}, {"member": "OH* + H* → O* + H₂(g), at two bonded surface atoms (Ga–OH and N–H)", "r²SCAN+rVV10": 4.55, "HSE06-D3(BJ)": 4.68, "rev-vdW-DF2": 4.24, "RPBE": 4.15}], "agreement": {"margin": 0.03, "all methods but RPBE": {"on_each_member's_sign": {"agree": 3, "disagree": 0}, "on_each_pair's_order": {"agree": 3, "disagree": 0}}, "all methods": {"on_each_member's_sign": {"agree": 3, "disagree": 0}, "on_each_pair's_order": {"agree": 3, "disagree": 0}}, "HSE06-D3(BJ) against r²SCAN+rVV10": {"on_each_member's_sign": {"agree": 3, "disagree": 0}, "on_each_pair's_order": {"agree": 3, "disagree": 0}, "mean_difference": 0.1, "mean_absolute_difference_as_percent_of_the_mean_size": 2.7, "mean_absolute_difference_in_changes_between_members_as_percent_of_their_mean_size": 2.7}, "rev-vdW-DF2 against r²SCAN+rVV10": {"on_each_member's_sign": {"agree": 3, "disagree": 0}, "on_each_pair's_order": {"agree": 3, "disagree": 0}, "mean_difference": -0.28, "mean_absolute_difference_as_percent_of_the_mean_size": 7.6, "mean_absolute_difference_in_changes_between_members_as_percent_of_their_mean_size": 3.2}, "ωB97M-V against r²SCAN+rVV10": {"on_each_member's_sign": {"agree": 2, "disagree": 0}, "on_each_pair's_order": {"agree": 1, "disagree": 0}, "mean_difference": 0.095, "mean_absolute_difference_as_percent_of_the_mean_size": 2.9, "mean_absolute_difference_in_changes_between_members_as_percent_of_their_mean_size": 0.8}, "RPBE against r²SCAN+rVV10": {"on_each_member's_sign": {"agree": 3, "disagree": 0}, "on_each_pair's_order": {"agree": 3, "disagree": 0}, "mean_difference": -0.327, "mean_absolute_difference_as_percent_of_the_mean_size": 8.8, "mean_absolute_difference_in_changes_between_members_as_percent_of_their_mean_size": 8.5}}}]}